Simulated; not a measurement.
{"reaction": "[Co(NH₂OH)₂(H₂O)₄]²⁺ + NH₂OH ⇌ [Co(NH₂OH)₃(H₂O)₃]²⁺ + H₂O", "what": "Binding of NH₂OH, to give Co(II) with 3 × hydroxylamine, at a net charge of +2", "ligand": {"name": "hydroxylamine", "as_a_neutral_molecule": "NH₂OH", "SMILES_without_its_movable_protons,_and_with_its_donors_numbered": "[NH2:1][O-:2]"}, "about": "An equilibrium in water at 25 °C and infinite dilution, of the sort that decides what wet etches, cleans and polishes dissolve and keep in solution. A complex here has one central atom, and is given in its lowest form found, with whatever number of bound waters that has. Ions and ligands are crossed to fill series, so many of these species would really precipitate, polymerise or react further, or form too slowly to be seen, and none of that is considered.", "series": ["Binding of NH₂OH, to give M(II) with 3 × hydroxylamine, at a net charge of +2", "Binding of L, with a charge of 0, to give Co(II) with 3 × L, at a net charge of +2", "Binding of NH₂OH, to give Co(II) with n × hydroxylamine, at a net charge of +2"], "method": {"solvent": "There are two models of the water, both inside a continuum. The fuller one gives each solute 12 explicit outer waters, beyond any that are bound to its centre. The other has no outer waters. The continuum has no hydrogen bonds, and hydrates small or highly charged ions too weakly, so without outer waters a reaction that neutralises charge is often too favourable by many powers of ten.", "structures": "The learned potential OrbMol-v2, with a cheap continuum and corrections from DFT, searched the number of bound waters, the donors, the protons' places, the shape and the conformation. The lowest forms were then relaxed in B3LYP-D4 by PySCF, in C-PCM water with SMD's radii, with def2-SVP on H to F, def2-TZVP on heavier atoms (less the main groups' f functions), and diffuse functions on N, chalcogens and halogens. They were ranked by their free energy in ωB97M-V, the main method, less 8 kJ/mol for each bound water, which is our estimate of its gain from outer waters. The lowest was given outer waters, as were any close second and any likely form with one or two more bound waters, which may last only among outer ones. The lowest of those was then taken, by that method and the potential's vibrations, or by DFT's own where those were in doubt. It's used in every method. The model with no outer waters uses the form from which that cluster was begun, which needn't be its own lowest. Except under its clusters, a species is described below as it is with no outer waters.", "outer_waters": "The learned potential searched about 250 arrangements of the outer waters on that form, and B3LYP-D4 relaxed the whole of the likeliest cluster in which the solute keeps its protons and ligands. Its vibrations are from one-sided differences of DFT's forces, less the potential's estimate of their anharmonic error. A solute X has the chemical potential of X(H₂O)₁₂, less that of (H₂O)₁₂ at a twelfth of the liquid's concentration. One minimum so stands for the liquid's many arrangements. Bound waters may come off as it relaxes, which leaves more than 12 outer ones, and those further ones are subtracted at water's own chemical potential. The solute's conformation isn't searched again among the waters, so it may keep an inner hydrogen bond that they would really open. A free ligand, or an ion with only water's ligands, usually has the mean of two or three independent searches. Any CCSD(T) value with outer waters is ωB97M-V's, plus what CCSD(T) changes in the reaction without them, in which each proton is for this counted as H₃O⁺ less H₂O. There is none if a species has another form among the waters.", "free_energies": "All methods share the terms for nuclear motion: a rigid rotor with B3LYP-D4's unscaled harmonic vibrations, from differences of its forces, with Grimme's free-rotor entropy for modes under about 100 cm⁻¹. Small imaginary wavenumbers, which waters' nearly free turns often give, count as real. The terms include the spin's multiplicity and the symmetry number, which for a complex and its clusters is that of its donors on the nearest ideal polyhedron, halved if it's chiral and its ligand isn't. A linear complex has the whole molecule's, if that is larger. Other forms, conformers and orbital degeneracy aren't counted. Solutes are at 1 mol/L, and water is the pure liquid.", "energies": "Final energies are single points by PySCF, in the def2-TZVPD basis with density fitting, in SMD's continuum of water at 25 °C, with SMD18's radii for Br and I and at least 2 Å for each metal. Elements past Kr have def2's scalar-relativistic core potentials, and there is no other relativity, no spin–orbit coupling and no counterpoise correction. The second continuum is C-PCM, with 1.2 times the van der Waals radii (1.32 Å for H, and at least 2.4 Å for metals) and no surface tensions. The values in a vacuum are on the same structures. There most ions with two or more negative charges don't bind their last electrons, which only the basis holds in. Open shells are unrestricted. Several fillings of the centre's open shell were tried where its levels lie close.", "water": "With outer waters, a water molecule's chemical potential is the step from (H₂O)₁₂ to (H₂O)₁₃, by the means of about 16 searches of each. Without them, it's that of one molecule in the continuum, at 55.34 mol/L.", "properties": "Charges, spins and Wiberg's bond orders are of ωB97M-V's orbitals in SMD, in intrinsic atomic orbitals that are built on the free atoms' Hartree–Fock orbitals. The frontier levels are that calculation's too, where the lowest empty one is often a diffuse state, and the dipole is about the centre of mass.", "tests": "Of 464 species that were searched again with twice the starts, 13 came out over 14 kJ/mol lower with outer waters, which is 2.5 powers of ten in a constant, and 13 as much higher. The largest fall was 25 kJ/mol. Of 925 searches of outer waters on ions that had several, 1 ended over 25 kJ/mol above their middle one, or the lower of two. Such a stray is left out, but wouldn't be noticed in a complex with a ligand, which nearly always has only one. In 189 reactions with no outer waters, ωB97M-V/def2-QZVPPD was 2.9 kJ/mol from the main method on average (4.2% of their free energies' mean size). In 189 reactions with no outer waters, ωB97M-V by Psi4 was 0.9 kJ/mol from the main method on average (1.3% of their free energies' mean size).", "runs": "The runs below include those on rival forms, whose warnings needn't apply to the forms that are used."}, "results": [{"model": "with 12 outer waters", "equation": "[Co(NH₂OH)₂(H₂O)₄]²⁺ + NH₂OH ⇌ [Co(NH₂OH)₃(H₂O)₃]²⁺ + H₂O", "known_error": "Against 553 binding constants that were measured, or follow from measured constants, ωB97M-V's values with 12 outer waters were 2.5 powers of ten off on average (50% of their mean size), with a mean error of +1.8. The other methods' average misses were: PBE0-D3(BJ) 3.3, r²SCAN-D4 2.9, CCSD(T) 2.5 (on 131). Between like-charged cases that differ only in the ion or the ligand, the 2741 changes were off by 67% of their measured mean size, and 92% of the 1754 of a power of ten or more had the right sign. Within one oxidation state, the 2708 changes were off by 67% of their measured mean size, and 92% of the 1736 of a power of ten or more had the right sign. The check of ωB97M-V, whose marks were 2 powers of ten, 50% and 85%, was missed. For the 270 with a ligand that we class, like this one, as binding by one donor, the mean error was +0.3, with a standard deviation of 1.9. For the 78 with this case's charges, the mean error was +2.4, with a standard deviation of 1.8. For the 52 with this ion, the mean error was +2.8, with a standard deviation of 2.4. Too few have this ligand to give an error for those.", "scatter": "Independent searches of one solute's outer waters scatter by about 6 kJ/mol, which here is a standard deviation of about 1.5 in the value.", "log₁₀ K of binding": {"ωB97M-V": 2.3, "PBE0-D3(BJ)": 2.7, "r²SCAN-D4": 3.1}, "agreement": "The 3 methods agree in sign, and span 0.8, or 35% of ωB97M-V's value. They share the structures and the model of the water, whose errors aren't in that spread."}, {"model": "with no outer waters", "equation": "[Co(NH₂OH)₂(H₂O)₄]²⁺ + NH₂OH ⇌ [Co(NH₂OH)₃(H₂O)₃]²⁺ + H₂O", "known_error": "Against 553 binding constants that were measured, or follow from measured constants, ωB97M-V's values with no outer waters were 9.3 powers of ten off on average (185% of their mean size), with a mean error of +9.3. The other methods' average misses were: PBE0-D3(BJ) 10.0, r²SCAN-D4 10.1, LC-ωPBE-D3(BJ) 10.4, CCSD(T) 9.1 (on 188). Between like-charged cases that differ only in the ion or the ligand, the 2741 changes were off by 121% of their measured mean size, and 93% of the 1754 of a power of ten or more had the right sign. Within one oxidation state, the 2708 changes were off by 120% of their measured mean size, and 93% of the 1736 of a power of ten or more had the right sign. The check of ωB97M-V, whose marks were 2 powers of ten, 50% and 85%, was missed. For the 270 with a ligand that we class, like this one, as binding by one donor, the mean error was +6.9, with a standard deviation of 5.1. For the 78 with this case's charges, the mean error was +4.3, with a standard deviation of 3.5. For the 52 with this ion, the mean error was +7.8, with a standard deviation of 5.1. Too few have this ligand to give an error for those.", "log₁₀ K of binding": {"ωB97M-V": 1.8, "PBE0-D3(BJ)": 2.4, "r²SCAN-D4": 2.3, "LC-ωPBE-D3(BJ)": 2.5}, "agreement": "The 4 methods agree in sign, and span 0.7, or 39% of ωB97M-V's value. They share the structures and the model of the water, whose errors aren't in that spread.", "in_another_continuum": {"ωB97M-V in C-PCM": 2.1}}], "free_energy's_parts_kJ_per_mol": {"ωB97M-V energy in a vacuum": -55.3, "ωB97M-V SMD solvation": 26.9, "B3LYP-D4 nuclear motion, with spin and symmetry": 18.0, "total with no outer waters": -10.4, "ωB97M-V change to the model with outer waters": -2.9, "total with 12 outer waters": -13.3}, "species": [{"species": "[Co(NH₂OH)₂(H₂O)₄]²⁺", "spin": "quartet", "spins_tried": ["quartet"], "ωB97M-V_⟨S²⟩": 3.755, "coordination_number": 6, "shape": "octahedral", "opposite_each_other": ["H₂O and H₂O", "H₂O and O on N of NH₂OH", "H₂O and amine N of NH₂OH"], "bonds_to_the_centre": [{"donor": "O on N of NH₂OH", "B3LYP-D4_lengths_Å": [2.042], "ωB97M-V_bond_orders": [0.23]}, {"donor": "amine N of NH₂OH", "B3LYP-D4_lengths_Å": [2.155], "ωB97M-V_bond_orders": [0.21]}, {"donor": "H₂O", "B3LYP-D4_lengths_Å": [2.126, 2.143, 2.152, 2.17], "ωB97M-V_bond_orders": [0.16, 0.15, 0.14, 0.14]}], "ωB97M-V_charges_e": {"Co": 1.4, "NH₂OH, on average": 0.11, "H₂O, on average": 0.09}, "ωB97M-V_spin_on_the_centre": 2.77, "the_ligands'_movable_protons_are_on": {"O on N": 1, "amine N": 1}, "most_positive_proton": {"on": "O", "ωB97M-V_charge_e": 0.437, "B3LYP-D4_bond_length_Å": 0.971}, "ωB97M-V_levels_eV": {"highest filled": -9.852, "lowest empty": 0.424}, "ωB97M-V_dipole_D": 9.82, "ωB97M-V_SMD_solvation_energy_kJ_per_mol": -902.7, "B3LYP-D4_zero_point_energy_kJ_per_mol": 488.3, "symmetry_number": 1, "searched": {"relaxations by the learned potential": 880, "constitutions ranked by DFT": 121, "forms that DFT began to relax": 21}, "other_forms": [{"form": "[Co(NH₂OH)₂(H₂O)₃]²⁺", "spin": "quartet", "shape": "square pyramidal", "donors": {"amine N of NH₂OH": 1, "O on N of NH₂OH": 1, "H₂O": 3}, "the_ligands'_movable_protons_are_on": {"O on N": 1, "amine N": 1}, "free_energy_above_it_with_no_outer_waters_kJ_per_mol": {"ωB97M-V": 24.5, "PBE0-D3(BJ)": 22.5, "r²SCAN-D4": 24.5, "LC-ωPBE-D3(BJ)": 20.4}}, {"form": "[Co(NH₂OH)₂(H₂O)₃]²⁺", "spin": "quartet", "shape": "trigonal bipyramidal", "donors": {"O on N of NH₂OH": 2, "H₂O": 3}, "the_ligands'_movable_protons_are_on": {"amine N": 2}, "free_energy_above_it_with_no_outer_waters_kJ_per_mol": {"ωB97M-V": 26.7, "PBE0-D3(BJ)": 20.7, "r²SCAN-D4": 16.0, "LC-ωPBE-D3(BJ)": 19.1}}], "its_clusters_with_outer_waters": [{"hydrogen_bonds_given_to_the_outer_waters": 10, "hydrogen_bonds_taken_from_them": 4, "ωB97M-V_charge_on_them_e": 0.38, "B3LYP-D4_bonds_to_the_centre_Å": {"O on N of NH₂OH": [2.091], "amine N of NH₂OH": [2.159], "H₂O": [2.108, 2.16, 2.163, 2.169]}, "ωB97M-V_chemical_potential_less_that_with_no_outer_waters_kJ_per_mol": -30.2}]}, {"species": "NH₂OH", "spin": "singlet", "the_ligands'_movable_protons_are_on": {"O on N": 1}, "most_positive_proton": {"on": "O", "ωB97M-V_charge_e": 0.421, "B3LYP-D4_bond_length_Å": 0.969}, "ωB97M-V_most_negative_donor's_charge_e": -0.55, "ωB97M-V_levels_eV": {"highest filled": -10.035, "lowest empty": 1.509}, "ωB97M-V_dipole_D": 0.78, "ωB97M-V_SMD_solvation_energy_kJ_per_mol": -21.9, "B3LYP-D4_zero_point_energy_kJ_per_mol": 104.1, "symmetry_number": 1, "searched": {"relaxations by the learned potential": 132, "constitutions ranked by DFT": 2, "forms that DFT began to relax": 3}, "its_clusters_with_outer_waters": [{"hydrogen_bonds_given_to_the_outer_waters": 2, "hydrogen_bonds_taken_from_them": 2, "ωB97M-V_charge_on_them_e": -0.06, "ωB97M-V_chemical_potential_less_that_with_no_outer_waters_kJ_per_mol": 6.5}, {"hydrogen_bonds_given_to_the_outer_waters": 2, "hydrogen_bonds_taken_from_them": 2, "ωB97M-V_charge_on_them_e": -0.05, "ωB97M-V_chemical_potential_less_that_with_no_outer_waters_kJ_per_mol": 9.8}, {"hydrogen_bonds_given_to_the_outer_waters": 1, "hydrogen_bonds_taken_from_them": 2, "ωB97M-V_charge_on_them_e": -0.06, "ωB97M-V_chemical_potential_less_that_with_no_outer_waters_kJ_per_mol": 15.2}]}, {"species": "[Co(NH₂OH)₃(H₂O)₃]²⁺", "spin": "quartet", "spins_tried": ["quartet", "doublet"], "ωB97M-V_⟨S²⟩": 3.756, "coordination_number": 6, "shape": "octahedral", "opposite_each_other": ["H₂O and O on N of NH₂OH", "H₂O and amine N of NH₂OH", "H₂O and amine N of NH₂OH"], "bonds_to_the_centre": [{"donor": "O on N of NH₂OH", "B3LYP-D4_lengths_Å": [2.042], "ωB97M-V_bond_orders": [0.23]}, {"donor": "amine N of NH₂OH", "B3LYP-D4_lengths_Å": [2.152, 2.169], "ωB97M-V_bond_orders": [0.2, 0.2]}, {"donor": "H₂O", "B3LYP-D4_lengths_Å": [2.139, 2.15, 2.184], "ωB97M-V_bond_orders": [0.15, 0.15, 0.13]}], "ωB97M-V_charges_e": {"Co": 1.38, "NH₂OH, on average": 0.12, "H₂O, on average": 0.09}, "ωB97M-V_spin_on_the_centre": 2.76, "the_ligands'_movable_protons_are_on": {"O on N": 2, "amine N": 1}, "most_positive_proton": {"on": "O", "ωB97M-V_charge_e": 0.437, "B3LYP-D4_bond_length_Å": 0.971}, "ωB97M-V_levels_eV": {"highest filled": -9.827, "lowest empty": 0.482}, "ωB97M-V_dipole_D": 7.29, "ωB97M-V_SMD_solvation_energy_kJ_per_mol": -866.8, "B3LYP-D4_zero_point_energy_kJ_per_mol": 536.0, "symmetry_number": 1, "searched": {"relaxations by the learned potential": 528, "constitutions ranked by DFT": 64, "forms that DFT began to relax": 18}, "other_forms": [{"form": "[Co(NH₂OH)₃(H₂O)₃]²⁺", "spin": "quartet", "shape": "octahedral", "donors": {"amine N of NH₂OH": 1, "O on N of NH₂OH": 2, "H₂O": 3}, "the_ligands'_movable_protons_are_on": {"O on N": 1, "amine N": 2}, "free_energy_above_it_with_no_outer_waters_kJ_per_mol": {"ωB97M-V": 7.7, "PBE0-D3(BJ)": 6.0, "r²SCAN-D4": 1.4, "LC-ωPBE-D3(BJ)": 8.0}}, {"form": "[Co(NH₂OH)₃(H₂O)₃]²⁺", "spin": "doublet", "shape": "octahedral", "donors": {"amine N of NH₂OH": 3, "H₂O": 3}, "the_ligands'_movable_protons_are_on": {"O on N": 3}, "free_energy_above_it_with_no_outer_waters_kJ_per_mol": {"ωB97M-V": 37.5, "PBE0-D3(BJ)": 49.3, "r²SCAN-D4": 18.8, "LC-ωPBE-D3(BJ)": 24.8}}], "B3LYP-D4_harmonic_wavenumbers_cm⁻¹": "23 45 72 83 90 111 112 129 134 143 154 163 180 184 202 218 225 253 270 277 284 291 321 346 360 382 388 398 451 523 549 558 588 605 709 990 997 1051 1191 1198 1202 1205 1315 1323 1384 1509 1526 1564 1574 1584 1584 1598 1606 1619 3294 3320 3407 3430 3446 3454 3512 3518 3708 3714 3750 3751 3811 3826 3827", "B3LYP-D4_atoms_Å": "Co 0.000 0.000 0.000; N -1.749 0.823 -0.984; O -2.513 -0.189 -1.630; H -2.378 1.276 -0.312; H -1.537 1.529 -1.697; N 1.246 0.589 -1.653; O 2.615 0.548 -1.279; H 1.040 1.535 -1.995; H 1.111 -0.055 -2.441; N -0.678 -2.846 -0.061; O -0.510 -1.758 -0.907; H -1.338 -3.526 -0.468; H 0.218 -3.333 0.100; O 0.275 1.874 0.994; O -1.113 -0.709 1.740; O 1.699 -0.872 0.987; H -1.958 -0.997 -1.479; H 3.151 0.736 -2.071; H -1.044 -2.534 0.858; H 0.818 1.859 1.799; H 0.608 2.618 0.467; H -0.649 -0.677 2.592; H -1.981 -0.304 1.900; H 1.808 -0.675 1.931; H 2.502 -0.539 0.550", "forms_compared_with_outer_waters": {"about": "Each is from its own search, and as DFT left it. Their free energies are by ωB97M-V and the learned potential's vibrations, and are unsure by about 10 kJ/mol. ", "forms": [{"form": "[Co(NH₂OH)₃(H₂O)₃]²⁺", "spin": "quartet", "shape": "octahedral", "donors": {"amine N of NH₂OH": 2, "O on N of NH₂OH": 1, "H₂O": 3}, "the_ligands'_movable_protons_are_on": {"O on N": 2, "amine N": 1}, "free_energy_kJ_per_mol": 0}, {"form": "[Co(NH₂OH)₃(H₂O)₃]²⁺", "spin": "quartet", "shape": "octahedral", "donors": {"amine N of NH₂OH": 1, "O on N of NH₂OH": 2, "H₂O": 3}, "the_ligands'_movable_protons_are_on": {"O on N": 1, "amine N": 2}, "free_energy_kJ_per_mol": 11}, {"form": "[Co(NH₂OH)₃(H₂O)₃]²⁺", "spin": "doublet", "shape": "octahedral", "donors": {"amine N of NH₂OH": 3, "H₂O": 3}, "the_ligands'_movable_protons_are_on": {"O on N": 3}, "free_energy_kJ_per_mol": 48}]}, "its_clusters_with_outer_waters": [{"hydrogen_bonds_given_to_the_outer_waters": 8, "hydrogen_bonds_taken_from_them": 4, "ωB97M-V_charge_on_them_e": 0.32, "B3LYP-D4_bonds_to_the_centre_Å": {"O on N of NH₂OH": [2.063], "amine N of NH₂OH": [2.145, 2.166], "H₂O": [2.129, 2.144, 2.177]}, "ωB97M-V_chemical_potential_less_that_with_no_outer_waters_kJ_per_mol": -31.7}], "the_first_cluster's_B3LYP-D4_atoms_Å": "Co 0.000 0.000 0.000; N -1.723 1.062 -0.772; O -2.612 0.167 -1.448; H -2.273 1.499 -0.025; H -1.493 1.804 -1.449; N 0.977 0.450 -1.856; O 2.184 -0.273 -2.047; H 1.194 1.448 -1.936; H 0.350 0.220 -2.634; N -0.852 -2.819 -0.070; O -0.813 -1.683 -0.873; H -1.023 -3.661 -0.674; H 0.047 -2.936 0.424; O 0.710 1.783 0.922; O -0.918 -0.646 1.827; O 1.726 -1.155 0.654; H -2.208 -0.723 -1.268; H 2.480 -0.048 -2.971; H -1.589 -2.736 0.644; H 1.486 1.581 1.491; H 0.960 2.522 0.299; H -0.434 -0.396 2.644; H -1.821 -0.254 1.963; H 2.155 -0.655 1.389; H 2.344 -1.105 -0.096; O -4.885 0.556 0.122; H -4.199 0.367 -0.556; H -5.316 1.371 -0.177; O -0.738 3.198 -2.631; H -1.297 3.936 -2.918; H -0.423 2.763 -3.462; O -1.705 -0.165 -4.216; H -2.100 0.060 -3.351; H -1.189 -0.985 -4.031; O 1.176 3.783 -0.782; H 0.522 3.630 -1.510; H 2.045 3.789 -1.211; O -0.259 -2.391 -3.389; H -0.371 -2.093 -2.445; H 0.690 -2.317 -3.571; O 2.484 0.582 2.630; H 3.324 0.804 3.057; H 1.800 0.546 3.341; O -3.235 0.647 2.358; H -2.732 1.484 2.438; H -3.832 0.738 1.580; O -1.066 -4.764 -2.100; H -0.809 -4.086 -2.763; H -1.953 -5.053 -2.362; O 2.557 0.513 -4.591; H 3.251 1.178 -4.718; H 1.706 0.995 -4.738; O -1.195 2.530 2.792; H -1.171 3.479 2.985; H -0.545 2.386 2.064; O 0.208 0.528 4.103; H -0.316 1.332 3.880; H -0.011 0.300 5.019; O 0.091 1.745 -4.815; H -0.586 1.028 -4.663; H -0.117 2.123 -5.683"}], "run_times": ["a search by a learned potential (OrbMol-v2, with a cheap continuum), with single points by B3LYP-D4 in C-PCM water in PySCF, 2 runs (26 atoms): 489 to 832 s each on 16 vCPUs (AMD EPYC).", "relaxation of the likeliest forms by B3LYP-D4 in C-PCM water, in PySCF, 3 runs (25 to 26 atoms): 1,191 to 2,443 s each on 16 vCPUs (AMD EPYC, Intel Xeon).", "a search by a learned potential (OrbMol-v2, with a cheap continuum), with single points and forces by B3LYP-D4 in C-PCM water in PySCF, 4 runs (25 to 28 atoms): 692 to 1,016 s each on 16 vCPUs (AMD EPYC).", "relaxation of the likeliest forms by B3LYP-D4 in C-PCM water, in PySCF, 3 runs (20 to 23 atoms): 222 to 1,879 s each on 8 vCPUs (AMD EPYC).", "a search by a learned potential (OrbMol-v2, with a cheap continuum), with single points by B3LYP-D4 in C-PCM water in PySCF, 2 runs (3 to 5 atoms): 18 to 40 s each on 8 vCPUs (AMD EPYC).", "relaxation of the likeliest forms by B3LYP-D4 in C-PCM water, in PySCF, 2 runs (3 to 5 atoms): 17 to 33 s each on 4 vCPUs (AMD EPYC).", "vibrations by B3LYP-D4 in C-PCM water, in PySCF, 2 runs (3 to 5 atoms): 5 to 11 s each on 4 vCPUs (AMD EPYC).", "def2-TZVPD single points in PySCF, in four functionals in SMD water, and in ωB97M-V also in C-PCM and a vacuum, 14 runs (3 to 25 atoms): 11 to 1,320 s each on 4 vCPUs (AMD EPYC, Intel Xeon).", "vibrations by B3LYP-D4 in C-PCM water, in PySCF, 6 runs (20 to 25 atoms): 361 to 1,335 s each on 16 vCPUs (AMD EPYC, Intel Xeon).", "a search of outer waters by a learned potential (OrbMol-v2, with a cheap continuum), 7 runs (41 to 61 atoms): 557 to 1,194 s each on 32 vCPUs (AMD EPYC, Intel Xeon).", "relaxation with outer waters by B3LYP-D4 in C-PCM water, in PySCF, 4 runs (59 to 61 atoms): 1,263 to 3,217 s each on 32 vCPUs (AMD EPYC, Intel Xeon).", "def2-TZVPD single points in PySCF, in three functionals in SMD water, 4 runs (59 to 61 atoms): 1,178 to 1,347 s each on 32 vCPUs (AMD EPYC).", "vibrations with outer waters by B3LYP-D4 in C-PCM water, in PySCF, 11 runs (41 to 61 atoms): 809 to 2,794 s each on 32 vCPUs (AMD EPYC, Intel Xeon).", "relaxation with outer waters by B3LYP-D4 in C-PCM water, in PySCF, 3 runs (41 atoms): 406 to 604 s each on 16 vCPUs (AMD EPYC).", "def2-TZVPD single points in PySCF, in three functionals in SMD water, 3 runs (41 atoms): 702 to 901 s each on 8 vCPUs (AMD EPYC, Intel Xeon)."]}